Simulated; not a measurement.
{"series": "Ions by the loss of S from MS3, in the gas", "what_changes": "the central atom, M", "about": "These values are gathered from the members' own records, and the series may have further members that aren't given here. A pair of members is compared in the methods that have both. The methods disagree on it if two put it in opposite orders, each by more than any stated margin, and it's otherwise too close to tell if one is within that margin. Signs are counted likewise. A percentage is null where the mean size is within the margin. Agreement between methods doesn't show that they're right.", "quantities": [{"quantity": "the threshold at 0 K of dissociative attachment, with the electron on what is lost, in eV", "methods_and_checks": ["A threshold is the least energy that an electron has to bring for the parts at rest, with no barrier or resonance calculated, and a negative one means that the step gives out energy. Single points in PySCF, in a triple-zeta basis with diffuse functions (quadruple zeta for CCSD(T)), on ωB97X-D3(BJ) structures, with a shared spin–orbit shift and, unless the value is vertical, zero-point energy. A member may never have been made. Each ion has the lowest form that any start reached. Other isomers weren't searched for, and may lie lower. Thresholds of attachment aren't checked against measurements."], "members": [{"member": "e⁻ + CrS3 → CrS2 + S⁻", "note": "ωB97M-V is 0.71 eV from CCSD(T) for this value, so the main value is unsure. CCSD(T) is unsure, since its triples move it by 0.91 eV for this value. Its own record has more doubts.", "ωB97M-V": 0.71, "PBE0-D3(BJ)": 0.92, "r²SCAN-D4": 1.37, "CCSD(T)": 1.42}, {"member": "e⁻ + MoS3 → MoS2 + S⁻", "note": "ωB97M-V is 0.43 eV from CCSD(T) for this value, so the main value is unsure. CCSD(T) is unsure, since its triples move it by 0.61 eV for this value. Its own record has more doubts.", "ωB97M-V": 1.87, "PBE0-D3(BJ)": 2.07, "r²SCAN-D4": 2.25, "B2GP-PLYP-D3(BJ)": 2.79, "CCSD(T)": 2.3}, {"member": "e⁻ + WS3 → WS2 + S⁻", "note": "The singlet of WS2 lies too close to its triplet to be sure of its spin.", "ωB97M-V": 2.48, "PBE0-D3(BJ)": 2.66, "r²SCAN-D4": 2.72, "B2GP-PLYP-D3(BJ)": 3.15, "CCSD(T)": 2.79}, {"member": "e⁻ + ReS3 → ReS2 + S⁻", "note": "In the reference determinant of B2GP-PLYP-D3(BJ), ReS3 is a mixture of spins (⟨S²⟩ is 0.91, against 0.75 for a pure doublet), which makes B2GP-PLYP-D3(BJ) less sure.", "ωB97M-V": 2.64, "PBE0-D3(BJ)": 2.83, "r²SCAN-D4": 3.02, "B2GP-PLYP-D3(BJ)": 3.25, "CCSD(T)": 2.9}, {"member": "e⁻ + RuS3 → RuS2 + S⁻", "note": "ωB97M-V is 0.53 eV from CCSD(T) for this value, so the main value is unsure. CCSD(T) is unsure, since its triples move it by 0.68 eV for this value. Its own record has more doubts.", "ωB97M-V": 1.53, "PBE0-D3(BJ)": 1.76, "r²SCAN-D4": 2.05, "B2GP-PLYP-D3(BJ)": 2.75, "CCSD(T)": 2.06}, {"member": "e⁻ + OsS3 → OsS2 + S⁻", "ωB97M-V": 2.55, "PBE0-D3(BJ)": 2.78, "r²SCAN-D4": 2.94, "B2GP-PLYP-D3(BJ)": 3.29, "CCSD(T)": 2.89}, {"member": "e⁻ + IrS3 → IrS2 + S⁻", "note": "In ωB97M-V, IrS3 is a mixture of spins (⟨S²⟩ is 0.99, against 0.75 for a pure doublet), and no energy is corrected for that. In ωB97M-V, IrS2 is a mixture of spins (⟨S²⟩ is 1.13, against 0.75 for a pure doublet), and no energy is corrected for that.", "ωB97M-V": 1.5, "PBE0-D3(BJ)": 1.85, "r²SCAN-D4": 2.08, "B2GP-PLYP-D3(BJ)": 1.87, "CCSD(T)": 1.77}]}, {"quantity": "the threshold at 0 K of dissociative ionisation, in eV", "methods_and_checks": ["A threshold is the least energy that an electron has to bring for the parts at rest, with no barrier or resonance calculated, and a negative one means that the step gives out energy. Single points in PySCF, in a triple-zeta basis with diffuse functions (quadruple zeta for CCSD(T)), on ωB97X-D3(BJ) structures, with a shared spin–orbit shift and, unless the value is vertical, zero-point energy. A member may never have been made. Each ion has the lowest form that any start reached. Other isomers weren't searched for, and may lie lower. The check that follows covers only the members that are marked as within it. On 16 measured thresholds of dissociative ionisation (of halomethanes, three hydrides and three carbonyls), ωB97M-V is off by a mean of 0.25 eV (2.1%), which passes the limit of 3% that was set beforehand, as do its trends."], "members": [{"member": "e⁻ + CrS3 → CrS2⁺ (rearranged) + S + 2 e⁻", "note": "CrS2⁺ has 1 new S–S contact at a bonding distance (1.95 Å). So this value isn't comparable with an intact ion's. ωB97M-V is 1.15 eV from CCSD(T) for this value, so the main value is unsure. CCSD(T) is unsure, since its triples move it by 1.52 eV for this value. Its own record has more doubts.", "ωB97M-V": 9.2, "PBE0-D3(BJ)": 9.56, "r²SCAN-D4": 10.69, "B2GP-PLYP-D3(BJ)": 9.86, "CCSD(T)": 10.35}, {"member": "e⁻ + MoS3 → MoS2⁺ + S + 2 e⁻", "note": "CCSD(T) is unsure, since its triples move it by 0.60 eV for this value. The double hybrid lies 0.68 eV outside the other functionals' range for this value. Either side may be wrong, as where one determinant describes a species badly. Its own record has more doubts.", "ωB97M-V": 12.1, "PBE0-D3(BJ)": 12.29, "r²SCAN-D4": 12.49, "B2GP-PLYP-D3(BJ)": 13.17, "CCSD(T)": 12.31}, {"member": "e⁻ + WS3 → WS2⁺ + S + 2 e⁻", "note": "In the reference determinant of B2GP-PLYP-D3(BJ), WS2⁺ is a mixture of spins (⟨S²⟩ is 1.10, against 0.75 for a pure doublet), which makes B2GP-PLYP-D3(BJ) less sure.", "ωB97M-V": 12.71, "PBE0-D3(BJ)": 12.81, "r²SCAN-D4": 12.94, "B2GP-PLYP-D3(BJ)": 13.16, "CCSD(T)": 12.74}, {"member": "e⁻ + ReS3 → ReS2⁺ + S + 2 e⁻", "note": "The methods disagree on the spin of ReS2⁺: the singlet is lower in B2GP-PLYP-D3(BJ), by up to 0.10 eV. The relaxed ReS2⁺ is taken as the triplet in every method. In the reference determinant of B2GP-PLYP-D3(BJ), ReS3 is a mixture of spins (⟨S²⟩ is 0.91, against 0.75 for a pure doublet), which makes B2GP-PLYP-D3(BJ) less sure. Its own record has more doubts.", "ωB97M-V": 13.25, "PBE0-D3(BJ)": 13.35, "r²SCAN-D4": 13.54, "B2GP-PLYP-D3(BJ)": 13.47, "CCSD(T)": 13.26}, {"member": "e⁻ + RuS3 → RuS2⁺ (rearranged) + S + 2 e⁻", "note": "RuS2⁺ has 1 new S–S contact at a bonding distance (1.92 Å). So this value isn't comparable with an intact ion's. ωB97M-V is 1.26 eV from CCSD(T) for this value, so the main value is unsure. CCSD(T) is unsure, since its triples move it by 1.46 eV for this value. Its own record has more doubts.", "ωB97M-V": 11.02, "PBE0-D3(BJ)": 11.52, "r²SCAN-D4": 12.42, "B2GP-PLYP-D3(BJ)": 13.16, "CCSD(T)": 12.28}, {"member": "e⁻ + OsS3 → OsS2⁺ + S + 2 e⁻", "note": "In the reference determinant of CCSD(T), OsS2⁺ is a mixture of spins (⟨S²⟩ is 0.97, against 0.75 for a pure doublet), which makes CCSD(T) and B2GP-PLYP-D3(BJ) less sure.", "ωB97M-V": 13.39, "PBE0-D3(BJ)": 13.52, "r²SCAN-D4": 13.67, "B2GP-PLYP-D3(BJ)": 13.74, "CCSD(T)": 13.46}, {"member": "e⁻ + IrS3 → IrS2⁺ (rearranged) + S + 2 e⁻", "note": "IrS2⁺ has 1 new S–S contact at a bonding distance (1.92 Å). So this value isn't comparable with an intact ion's. The methods disagree on the spin of IrS2⁺: the triplet is lower in PBE0-D3(BJ) and B2GP-PLYP-D3(BJ), by up to 0.15 eV. The relaxed IrS2⁺ is taken as the singlet in every method. ωB97M-V is 0.61 eV from CCSD(T) for this value, so the main value is unsure. Its own record has more doubts.", "ωB97M-V": 12.14, "PBE0-D3(BJ)": 12.77, "r²SCAN-D4": 13.42, "B2GP-PLYP-D3(BJ)": 13.12, "CCSD(T)": 12.75}], "agreement": {"margin": 0.05, "all methods": {"on_each_member's_sign": {"agree": 7, "disagree": 0}, "on_each_pair's_order": {"agree": 15, "disagree": 1, "too_close_to_tell": 5}}, "PBE0-D3(BJ) against ωB97M-V": {"on_each_member's_sign": {"agree": 7, "disagree": 0}, "on_each_pair's_order": {"agree": 19, "disagree": 0, "too_close_to_tell": 2}, "mean_difference": 0.287, "mean_absolute_difference_as_percent_of_the_mean_size": 2.4, "mean_absolute_difference_in_changes_between_members_as_percent_of_their_mean_size": 14.9}, "r²SCAN-D4 against ωB97M-V": {"on_each_member's_sign": {"agree": 7, "disagree": 0}, "on_each_pair's_order": {"agree": 19, "disagree": 1, "too_close_to_tell": 1}, "mean_difference": 0.766, "mean_absolute_difference_as_percent_of_the_mean_size": 6.4, "mean_absolute_difference_in_changes_between_members_as_percent_of_their_mean_size": 39.7}, "B2GP-PLYP-D3(BJ) against ωB97M-V": {"on_each_member's_sign": {"agree": 7, "disagree": 0}, "on_each_pair's_order": {"agree": 15, "disagree": 0, "too_close_to_tell": 6}, "mean_difference": 0.839, "mean_absolute_difference_as_percent_of_the_mean_size": 7.0, "mean_absolute_difference_in_changes_between_members_as_percent_of_their_mean_size": 43.8}, "CCSD(T) against ωB97M-V": {"on_each_member's_sign": {"agree": 7, "disagree": 0}, "on_each_pair's_order": {"agree": 18, "disagree": 0, "too_close_to_tell": 3}, "mean_difference": 0.477, "mean_absolute_difference_as_percent_of_the_mean_size": 4.0, "mean_absolute_difference_in_changes_between_members_as_percent_of_their_mean_size": 37.0}}}, {"quantity": "the threshold at 0 K of dissociative attachment, with the electron on what remains, in eV", "methods_and_checks": ["A threshold is the least energy that an electron has to bring for the parts at rest, with no barrier or resonance calculated, and a negative one means that the step gives out energy. Single points in PySCF, in a triple-zeta basis with diffuse functions (quadruple zeta for CCSD(T)), on ωB97X-D3(BJ) structures, with a shared spin–orbit shift and, unless the value is vertical, zero-point energy. A member may never have been made. Each ion has the lowest form that any start reached. Other isomers weren't searched for, and may lie lower. Thresholds of attachment aren't checked against measurements."], "members": [{"member": "e⁻ + CrS3 → CrS2⁻ + S", "note": "ωB97M-V is 0.54 eV from CCSD(T) for this value, so the main value is unsure. CCSD(T) is unsure, since its triples move it by 0.94 eV for this value. Its own record has more doubts.", "ωB97M-V": -0.54, "PBE0-D3(BJ)": -0.3, "r²SCAN-D4": 0.4, "B2GP-PLYP-D3(BJ)": -0.3, "CCSD(T)": 0.0}, {"member": "e⁻ + MoS3 → MoS2⁻ + S", "note": "ωB97M-V is 0.45 eV from CCSD(T) for this value, so the main value is unsure. CCSD(T) is unsure, since its triples move it by 0.94 eV for this value.", "ωB97M-V": 1.32, "PBE0-D3(BJ)": 1.52, "r²SCAN-D4": 1.83, "B2GP-PLYP-D3(BJ)": 2.41, "CCSD(T)": 1.77}, {"member": "e⁻ + WS3 → WS2⁻ + S", "note": "CCSD(T) is unsure, since its triples move it by 0.76 eV for this value.", "ωB97M-V": 2.01, "PBE0-D3(BJ)": 2.22, "r²SCAN-D4": 2.44, "B2GP-PLYP-D3(BJ)": 2.86, "CCSD(T)": 2.32}, {"member": "e⁻ + ReS3 → ReS2⁻ + S", "note": "ωB97M-V is 0.36 eV from CCSD(T) for this value, so the main value is unsure. In the reference determinant of B2GP-PLYP-D3(BJ), ReS3 is a mixture of spins (⟨S²⟩ is 0.91, against 0.75 for a pure doublet), which makes B2GP-PLYP-D3(BJ) less sure.", "ωB97M-V": 1.97, "PBE0-D3(BJ)": 2.44, "r²SCAN-D4": 2.84, "B2GP-PLYP-D3(BJ)": 2.68, "CCSD(T)": 2.33}, {"member": "e⁻ + RuS3 → RuS2⁻ + S", "note": "The methods disagree on the spin of RuS2⁻: the doublet is lower in B2GP-PLYP-D3(BJ), by up to 0.05 eV. The relaxed RuS2⁻ is taken as the quartet in every method. ωB97M-V is 0.66 eV from CCSD(T) for this value, so the main value is unsure. Its own record has more doubts.", "ωB97M-V": 0.97, "PBE0-D3(BJ)": 1.17, "r²SCAN-D4": 1.6, "B2GP-PLYP-D3(BJ)": 2.45, "CCSD(T)": 1.63}, {"member": "e⁻ + OsS3 → OsS2⁻ + S", "note": "CCSD(T) is unsure, since its triples move it by 0.61 eV for this value. The spin–orbit shift, which is only rough for a transition metal's ions, is 0.39 eV for this value.", "ωB97M-V": 1.64, "PBE0-D3(BJ)": 2.0, "r²SCAN-D4": 2.33, "B2GP-PLYP-D3(BJ)": 2.53, "CCSD(T)": 1.99}, {"member": "e⁻ + IrS3 → IrS2⁻ + S", "note": "In ωB97M-V, IrS3 is a mixture of spins (⟨S²⟩ is 0.99, against 0.75 for a pure doublet), and no energy is corrected for that.", "ωB97M-V": 0.48, "PBE0-D3(BJ)": 0.93, "r²SCAN-D4": 1.33, "B2GP-PLYP-D3(BJ)": 0.64, "CCSD(T)": 0.53}], "agreement": {"margin": 0.05, "all methods": {"on_each_member's_sign": {"agree": 6, "disagree": 1}, "on_each_pair's_order": {"agree": 19, "disagree": 1, "too_close_to_tell": 1}}, "PBE0-D3(BJ) against ωB97M-V": {"on_each_member's_sign": {"agree": 7, "disagree": 0}, "on_each_pair's_order": {"agree": 20, "disagree": 0, "too_close_to_tell": 1}, "mean_difference": 0.304, "mean_absolute_difference_as_percent_of_the_mean_size": 23.9, "mean_absolute_difference_in_changes_between_members_as_percent_of_their_mean_size": 12.9}, "r²SCAN-D4 against ωB97M-V": {"on_each_member's_sign": {"agree": 6, "disagree": 1}, "on_each_pair's_order": {"agree": 20, "disagree": 0, "too_close_to_tell": 1}, "mean_difference": 0.703, "mean_absolute_difference_as_percent_of_the_mean_size": 55.1, "mean_absolute_difference_in_changes_between_members_as_percent_of_their_mean_size": 21.9}, "B2GP-PLYP-D3(BJ) against ωB97M-V": {"on_each_member's_sign": {"agree": 7, "disagree": 0}, "on_each_pair's_order": {"agree": 19, "disagree": 0, "too_close_to_tell": 2}, "mean_difference": 0.774, "mean_absolute_difference_as_percent_of_the_mean_size": 60.7, "mean_absolute_difference_in_changes_between_members_as_percent_of_their_mean_size": 51.7}, "CCSD(T) against ωB97M-V": {"on_each_member's_sign": {"agree": 6, "disagree": 0, "too_close_to_tell": 1}, "on_each_pair's_order": {"agree": 20, "disagree": 0, "too_close_to_tell": 1}, "mean_difference": 0.389, "mean_absolute_difference_as_percent_of_the_mean_size": 30.5, "mean_absolute_difference_in_changes_between_members_as_percent_of_their_mean_size": 21.2}}}]}